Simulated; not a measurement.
{"step": "Al(CH3)2* + CuI* → Al(CH3)2I* + Cu*", "face": "θ-CuAl₂(101)", "about": "Part of a network of reactions for the thermal atomic layer deposition of CuAl2 on itself. The slab was cut from the crystal at rev-vdW-DF2's lattice (a = 6.044, c = 4.870 Å), and is 6.3 Å thick, with its lowest 42% of atoms held and Al and Cu outermost. In rev-vdW-DF2 its surface energy is 20% above that of the lowest face that was tried, (001), at chemical potentials midway between those of the film's equilibria with its two neighbouring solids. In rev-vdW-DF2's tests of this slab with Cl, CO and an adatom, a finer k-mesh than the energies' moved an energy of adsorption by up to 0.03 eV (2.5%), a wider cell (where the site was the same) by 0.01 eV (1.1%), and more held layers by 0.11 eV (10.4%), where the percentages are of those energies' mean size. By rev-vdW-DF2's static energies this ending would take up more Al even at the film's Al-poor limit, so a lone fragment here binds to a face that would probably be partly covered. The film is taken to be this form of the crystal, though it may grow in another, or be amorphous.", "method": "Plane-wave PAW DFT in our DFT code. rev-vdW-DF2 made the structures and vibrations, from starts that learned potentials proposed, and r²SCAN+rVV10, optB88-vdW and RPBE are single points on those structures. optB88-vdW is close kin to rev-vdW-DF2, so their agreement shows little, and RPBE has no dispersion, so it binds large fragments too weakly. A star marks what is adsorbed. Each fragment is alone in its cell on a clean face, where a film that grows is crowded and rough. Energies are electronic, with no zero-point energy unless they say so. The slab is Al48Cu24, with its lowest 30 atoms held, in a cell of 1.41 nm² by 22.5 Å, with a dipole correction. Its k-mesh is 2×2 shifted for structures and 3×3 shifted for energies, which are extrapolated from a Gaussian smearing of 0.2 eV. Each energy had a search for lower electronic states. rev-vdW-DF2's also tested for a magnet, and the other methods have spin only where it found one. Wavenumbers are with the slab held still, so by the reduced mass the stretch of a bond to one of its atoms is too low, by up to about half where that atom is much the lighter. Reactants and products are each at their lowest found, and apart, from runs that aren't among those timed here. For a metal complex that any cycle doses, a whole silane, H2, O2, O3 and N2O, that is only among the forms in which it lands from the gas. Atoms count as bonded within 1.22 times the sum of their covalent radii plus 0.1 Å, and hollows of different stacking aren't told apart.", "search": "The learned potential PET-MAD began 36 scans and 80 guesses with the bonds half made, and refined the lowest. Another learned potential climbed from 32 copies of the lowest tops. DFT tried 2 of the lowest paths, and a lower one may exist. Moves between sites and conformers are taken to be faster than the step. One calculator jumped between all these structures, which is the likely cause of any warning on its trajectory's energy.", "known_errors": ["Against 15 barriers of small molecules on Ru, Rh, Ir and NiAl, derived from measurements (three are those of functionals that match molecular beams, one of them RPBE), the mean absolute error was 0.41 eV (46% of the mean size) in rev-vdW-DF2, 0.50 (55%) in r²SCAN+rVV10, 0.35 (39%) in optB88-vdW and 0.16 (18%) in RPBE. On average rev-vdW-DF2 put the 7 from the gas 0.56 eV (77%) too low, the 5 splittings on the surface 0.29 eV (31%) too low and the 3 recombinations 0.28 eV (22%) too high. In rev-vdW-DF2, 29 differences between them of over 0.2 eV (0.87 on average) were 58% off, and 86% had the right sign. So rev-vdW-DF2 missed our pass mark (0.2 eV and 25%, with differences under 50% off and 85% right in sign). RPBE met it. Trends between faces are barely tested. No measured case had a halogen, a precursor or a large ligand, or was on Mo or a silicide.", "In all 26 whole reactions that were checked against tabulated enthalpies (of metal halides, carbonyls and RuO₄), all four methods put the way from the gaseous precursor to the film too far uphill, by a mean 1.6 to 1.9 eV a molecule (47% to 57% of the mean size). Their spread doesn't show this error, and how it's shared among the steps is unknown.", "A random 162 steps were searched again on PET-MAD alone, about three times as hard and from another seed. In rev-vdW-DF2 its top was over 0.1 eV lower (about 14% of a typical barrier) in 24, and that much higher in 11. Only 10 of the lower ones were converged saddles that lead to the products, and those were at most 0.5 eV lower.", "As a test of the program alone, VASP made r²SCAN+rVV10 single points on the same structures for 1099 steps of smaller fragments without spin. Its barriers differed from our DFT code's by a mean 0.004 eV (0.6% of their mean size), and by at most 0.03."], "outcome": "The top is a saddle that was converged on DFT's forces, with a negative curvature along its mode. DFT relaxations from its two sides gave the structures before and after it. Those could stop at 0.05 eV/Å, so either may be a shelf and no true minimum.", "top_above_the_reactants_eV": {"rev-vdW-DF2": 0.25, "r²SCAN+rVV10": 0.47, "optB88-vdW": 0.21, "RPBE": 0.31, "range": "0.26 eV, 84% of their mean size (0.26 eV without RPBE)"}, "reaction_energy_eV": {"rev-vdW-DF2": 0.05, "r²SCAN+rVV10": 0.08, "optB88-vdW": 0.05, "RPBE": 0.11, "range": "0.06 eV, of values near zero (0.03 eV without RPBE)", "signs": "agree"}, "rates": {"about": "By transition-state theory, at kT/h over the highest in free energy of the top and the two sides, with no tunnelling, diffusion or count of equivalent paths. Where two fragments meet, a constant is per site, and is to be multiplied by both coverages. The adsorbate's atoms vibrate harmonically on a rigid slab, with imaginary modes and those under 50 cm⁻¹ raised to that, which understates the entropy of what is loosely bound.", "°C": [200, 300, 400], "forward": {"rev-vdW-DF2_zero_point_change_to_the_top_eV": 0.01, "rev-vdW-DF2_prefactor_over_the_top_at_300_°C_per_s": "1.0e+11", "log10_rate_constant_per_s": {"rev-vdW-DF2": [8.3, 8.7, 9.0], "r²SCAN+rVV10": [5.9, 6.8, 7.4], "optB88-vdW": [8.7, 9.1, 9.3], "RPBE": [7.6, 8.1, 8.6], "range": [2.8, 2.3, 1.9], "range_without_RPBE": [2.8, 2.3, 1.9]}}, "backward": {"rev-vdW-DF2_zero_point_change_to_the_top_eV": 0.0, "rev-vdW-DF2_prefactor_over_the_top_at_300_°C_per_s": "1.5e+12", "log10_rate_constant_per_s": {"rev-vdW-DF2": [10.1, 10.4, 10.7], "r²SCAN+rVV10": [8.1, 8.8, 9.3], "optB88-vdW": [10.5, 10.8, 11.0], "RPBE": [10.0, 10.4, 10.7], "range": [2.4, 2.0, 1.7], "range_without_RPBE": [2.4, 2.0, 1.7]}}}, "in_rev-vdW-DF2": {"apart": {"Al(CH3)2*": "Al to 1 Al and 1 Cu", "CuI*": "Cu to 5 Al and 1 Cu; I to 1 Al", "Al(CH3)2I*": "Al to 1 Al and 1 Cu; I to 1 Al and 1 Cu", "Cu*": "Cu to 5 Al and 1 Cu"}, "along_the_path": {"before": {"eV_against_the_top_on_the_structures_mesh": -0.32, "parting_Cu10–I11_Å": 2.72, "forming_Al1–I11_Å": 3.83, "bonded": "Al to 1 Al and 1 Cu; Cu to 5 Al and 1 Cu; I to 1 Al and 1 Cu"}, "top": {"eV_against_the_top_on_the_structures_mesh": 0.0, "parting_Cu10–I11_Å": 3.28, "forming_Al1–I11_Å": 2.8, "bonded": "Al to 1 Al and 1 Cu; Cu to 5 Al and 1 Cu; I to 1 Al"}, "after": {"eV_against_the_top_on_the_structures_mesh": -0.23, "parting_Cu10–I11_Å": 4.49, "forming_Al1–I11_Å": 3.11, "bonded": "Al to 1 Al and 1 Cu; Cu to 5 Al and 1 Cu; I to 1 Al and 1 Cu"}}, "at_the_top": {"bonds_to_the_slab_Å": {"Al1–Cu(s)": [2.57], "Al1–Al(s)": [3.02], "Cu10–Al(s)": [2.39, 2.55, 2.57, 2.62, 2.68], "Cu10–Cu(s)": [2.55], "I11–Al(s)": [2.94]}, "own_bonds_Å": {"Al1–C2": 1.98, "Al1–C6": 1.99, "Al1–I11": 2.8}, "bader_charge_e": -1.0, "bader_charges_e": {"Al1": 2.03, "C2": -0.7, "C6": -0.71, "Cu10": -0.92, "I11": -0.65}, "work_function_eV": {"clean": 4.6, "with_it": 4.74}, "d_band_centre_of_the_bonded_atoms_when_clean_eV": -3.3, "largest_move_of_a_slab_atom_Å": 0.33, "wavenumbers_cm-1": "17i 29 37 64 97 102 105 112 121 130 134 151 181 191 193 536 579 608 649 651 699 1160 1167 1388 1389 1391 1398 2909 2915 2983 2988 2994 2998", "structure_Å": "Al1 0.00 0.00 2.23; C2 1.72 0.22 3.17; H3 2.17 1.20 2.94; H4 1.56 0.18 4.26; H5 2.46 -0.55 2.91; C6 -1.66 0.77 3.00; H7 -1.63 1.87 3.07; H8 -1.76 0.38 4.03; H9 -2.57 0.49 2.46; Cu10 1.12 -4.31 0.32; I11 -0.67 -2.70 2.54; Cu(s) 0.60 -0.15 -0.27; Al(s) -0.80 1.86 -0.02; Al(s) 1.53 -3.90 -1.99; Al(s) -0.51 -2.45 -0.38; Al(s) 2.57 -6.35 -0.63; Cu(s) 3.60 -4.06 -0.24; Al(s) 2.26 -1.96 0.00; Al(s) -0.84 -5.90 0.00"}}, "run_times": ["a search for a fragment's poses with the learned potential PET-MAD (81 atoms): 497 s on 16 vCPUs (Intel Xeon).", "a search for a step's saddles with the learned potential PET-MAD (83 atoms): 2,605 s on 16 vCPUs (AMD EPYC).", "rev-vdW-DF2 search for a saddle and its ends in our DFT code, with the learned potential PET-MAD choosing the steps, 2 runs (83 atoms): 832 to 1,191 s each on 16 vCPUs (Intel Xeon).", "rev-vdW-DF2 relaxation of a slab in our DFT code (72 atoms): 53 s on 16 vCPUs (Intel Xeon).", "rev-vdW-DF2 single point on a slab in our DFT code, with a search for lower electronic states, 3 runs (72 to 83 atoms): 18 to 276 s each on 16 vCPUs (AMD EPYC, Intel Xeon).", "r²SCAN+rVV10 single point on a slab in our DFT code, with a search for lower electronic states, 2 runs (72 to 83 atoms): 152 to 411 s each on 16 vCPUs (Intel Xeon).", "optB88-vdW single point on a slab in our DFT code, with a search for lower electronic states, 2 runs (72 to 83 atoms): 28 to 55 s each on 16 vCPUs (AMD EPYC).", "RPBE single point on a slab in our DFT code, with a search for lower electronic states, 2 runs (72 to 83 atoms): 21 to 61 s each on 16 vCPUs (AMD EPYC, Intel Xeon).", "searches for saddles and their ends with a learned potential, and not DFT (83 atoms): 39 s on one shared H100.", "rev-vdW-DF2 force constants of an adsorbate by finite differences in our DFT code, 2 runs (83 atoms): 534 to 616 s each on 16 vCPUs (Intel Xeon)."]}